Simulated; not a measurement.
{"property": "core-level binding energies and their shifts (XPS)", "surface": "bare In₀.₅Ga₀.₅As(110)", "species": "PH3 (phosphine), adsorbed whole. Its P is bonded to 1 Ga of the surface.", "structure_from": "r²SCAN+rVV10 in our DFT code relaxed it, after a search with a learned potential. It's the lowest structure found in which the adsorbate stays whole, and its reactions, which may lead lower, weren't searched for. In that functional it lies at -0.80 eV from the clean slab and the free adsorbate.", "series": ["Core levels after adsorption of the hydrides of Si, P, S and Cl on bare In₀.₅Ga₀.₅As(110), changing the element", "Core levels after adsorption of the hydrides of group 15 on bare In₀.₅Ga₀.₅As(110), changing the element", "Core levels after adsorption of PH3 on the bare (110) faces of zinc-blende semiconductors, changing the compound"], "slab": "The slab was cut from the bulk crystal, with 5 atomic layers and a bare, relaxed back. The lowest 2 are held. Here its cell has 30 As, 15 In, 15 Ga, P and 3 H in all, on 1.46 nm², which makes 0.69 of the added species per nm². The alloy is modelled as ordered, with alternate cube planes of In and Ga, so that the two alternate along the face's chains.", "definition": "A binding energy is the energy that takes one electron out of that atom's core shell, with the other electrons relaxed and the nuclei held, as in the main line of an X-ray photoelectron spectrum (XPS). It counts from the clean face's vacuum level, with the substrate's own lines held where they are on the clean face, as spectra are aligned in practice. A measured spectrum counts from the sample's Fermi level, and so lies several eV lower, so it's the distances between the lines here, the substrate's included, that compare with one. A shift is this line less the other, so that a positive one is a higher binding energy. Its initial-state part is the change in the depth of the shell's Kohn–Sham level without a hole, and its final-state part is the rest, which is negative where the hole is better screened. Satellites, multiplets and vibrations are left out.", "method": "Plane-wave PAW DFT in VASP 6.6.1, in r²SCAN, HSE06 and PBEsol, all on that one structure, with a cutoff of 450 eV, real-space projectors, Gaussian smearing of 0.05 eV, a shifted 2×2 mesh, and the Coulomb kernel cut off across the vacuum. The PAW files are As_GW, In_d, Ga_d, P_GW and H. Each energy is the difference of two self-consistent total energies, with and without the hole (ΔSCF). The hole is spherical and has no spin, and the rest of the core is frozen. The runs have no spin. The electron leaves the slab. Our own classical correction turns the thin slab, with a hole in every cell, into a thick solid with one hole. It treats the hole as a charge in a layered dielectric (after Komsa and Pasquarello, Phys. Rev. Lett. 110, 095505, 2013), whose permittivity is the slab's own answer to a field in r²SCAN. With a hole the bands' fillings are held, with few or no empty bands, so VASP's warnings of too few bands and of their order are expected. The energy is minimised until a step gains under 3 meV, or for at most 16 steps (twice, if those still gain over 30), in PBEsol from the ground state's orbitals, and then in each other functional from the last one's. That aims at the state which grows out of the ground state, though where the hole pulls an empty level down, electrons can drift into it. HSE06 took one point of that mesh, plus r²SCAN's change from there to the whole mesh. Charges are Bader's, from critic2, and count the hole's own. They're only a rough guide to a shift, since a hole makes its atom's basin swell, and the border between two atoms of one element moves easily. So a species' gain of Bader electrons overstates what the hole draws from the slab, most of all where its atom is bonded to the surface. A bond here is a distance within about 0.4 Å of the sum of two covalent radii.", "scale": "The calculation gives only differences, so each functional is made to match one measured line of each element, which no shift depends on: P 2p3/2 at 137.04 eV in PH3 gas (our estimate from the 136.87 eV of Perry et al., 1974, on a later calibration); Ga 2p3/2 at 1116.4 eV from the Fermi level in gallium (as given by the X-Ray Data Booklet), with HSE06 made to match r²SCAN on GaMe3 gas instead; As 3d5/2 at 41.7 eV from the Fermi level in arsenic (as given by the X-Ray Data Booklet), with HSE06 made to match r²SCAN on AsH3 gas instead; In 3d5/2 at 443.9 eV from the Fermi level in indium (as given by the X-Ray Data Booklet), with HSE06 made to match r²SCAN on InMe3 gas instead. ", "known_errors": "Our lab check was on bare and ended faces of Si, Ge, diamond and SiC, small organic molecules on Si and Ge, and bare III–V faces. r²SCAN missed 31 measured shifts between two lines of one element in one sample by 0.12 eV on average, or 25% of their mean size (HSE06 by 0.12 eV and PBEsol by 0.14 eV), and by 0.6 at most, and had the right sign in 24 of the 25 of 0.2 eV or more. It missed 6 distances between lines of unlike elements by 0.17 eV on average, or 0.06% (HSE06 by 0.16 eV and PBEsol by 0.24 eV), and by 0.3 at most. In a change of those from one species or surface to another it missed by 0.23 eV, or 25% of the changes' mean size. That met our own marks. It had no case like this one, with such a species on this sort of substrate, so these values' errors may be larger. The scale of Ga, As and In is set in a metallic crystal, and carries over to other materials less well. On such scales r²SCAN's binding energies of gases were off from measurements by -0.1 to +0.1 eV for Sn, -1.2 to -0.3 eV for Ti, -1.1 to -0.3 eV for Cr, +0.3 to +0.4 eV for Fe and +0.2 to +0.9 eV for Co (at most 0.3%), and no other element was tested. A distance between such a line and another element's has that error too, and shifts between like compounds should be surer. On the molecules by which we chose the PAW files, r²SCAN's shifts differed on average from those of all-electron PySCF, whose whole core relaxes, by 0.25 eV for P (7%; 6 molecules; 0.10 eV in the final-state part alone), 0.04 eV for Ga (2%; 4 molecules; 0.29 eV in the final-state part alone), 0.07 eV for As (3%; 3 molecules; 0.03 eV in the final-state part alone) and 0.04 eV for In (2%; 3 molecules; 0.08 eV in the final-state part alone). In tests on a few insulators and semiconductors, a line moved by 0.03 eV on average and 0.16 at most with the holes twice as far apart, at the same coverage (21 holes, in PBEsol); by 0.03 eV on average and 0.10 at most with a thicker slab (9 holes, in PBEsol); by 0.01 eV on average and 0.08 at most with a finer k-mesh (15 holes, in PBEsol); by 0.03 eV on average and 0.13 at most with a cutoff of 600 eV and exact projectors (9 holes, in r²SCAN). Between our thin slabs of one compound, the distance of the substrate's own lines from each other varies by up to about 0.4 eV (0.7 in SrTiO₃). No shift of a surface species from a free molecule was checked against measurements, and such a one also has the error of the face's vacuum level. The lines are for this coverage, and include the field of the species in the other cells. In three PBEsol tests outside metals, a quarter of the coverage moved a line by 0.14 to 0.37 eV, or 14 to 27% of the species' change to the vacuum level. A line also depends on its structure: bonds 0.02 Å shorter moved one molecule's Hf 4f by 0.22 eV.", "substrate": {"about": "Its own lines are of a hole on one atom near the clean slab's middle, which is only 4 Å under its outermost atoms, moved by their initial-state shifts to the mean of that element's atoms there.", "binding_energy_eV": {"In 3d5/2": {"r²SCAN": 449.01, "HSE06": 448.97, "PBEsol": 448.91}, "Ga 2p3/2": {"r²SCAN": 1121.79, "HSE06": 1121.81, "PBEsol": 1121.62}, "As 3d5/2": {"r²SCAN": 45.48, "HSE06": 45.52, "PBEsol": 45.56}}, "electronic_permittivity_in_the_slab's_middle_in_r²SCAN": 12.1, "change_of_the_vacuum_level_from_the_clean_face's_in_r²SCAN_eV": -0.49}, "lines": [{"line": "P 2p3/2", "atom": "P1", "which_is": "P in PH3, bonded to 3 H, and to Ga of the surface", "atoms_like_it_with_itself": 1, "bond_lengths_ang": {"H": [1.41, 1.41, 1.41], "surface Ga": [2.49]}, "height_over_the_clean_face's_outermost_heavy_atom_ang": 1.5, "binding_energy_eV": {"r²SCAN": 136.24, "HSE06": 136.26, "PBEsol": 136.08}, "shifts": [{"from": "free PH3's P bonded to 3 H", "eV": {"r²SCAN": -0.8, "HSE06": -0.78, "PBEsol": -0.96}, "initial-state_part_in_r²SCAN_eV": 1.85, "final-state_part_in_r²SCAN_eV": -2.65}], "in_r²SCAN": {"bader_charge_without_and_with_the_hole_e": [1.46, 0.19], "species'_gain_of_bader_electrons_with_the_hole": 0.42, "correction_for_the_hole's_images_already_included_eV": 2.17}}, {"line": "Ga 2p3/2", "atom": "Ga2", "which_is": "surface Ga bonded to 3 As, and to P of the species", "atoms_like_it_with_itself": 1, "bond_lengths_ang": {"As": [2.45, 2.46, 2.47], "species P": [2.49]}, "height_over_the_clean_face's_outermost_heavy_atom_ang": -0.6, "binding_energy_eV": {"r²SCAN": 1121.86, "HSE06": 1121.88, "PBEsol": 1121.7}, "shifts": [{"from": "the substrate's own line", "eV": {"r²SCAN": 0.07, "HSE06": 0.07, "PBEsol": 0.08}, "initial-state_part_in_r²SCAN_eV": -0.1, "final-state_part_in_r²SCAN_eV": 0.17}], "in_r²SCAN": {"bader_charge_without_and_with_the_hole_e": [0.69, 0.62], "correction_for_the_hole's_images_already_included_eV": 1.99}}], "agreement_of_the_functionals": {"shifts_whose_sign_they_agree_on": 1, "shifts_whose_sign_they_disagree_on": 0, "other_shifts_within_0.1_eV_of_zero_in_one_or_more": 1, "their_mean_span": "0.10 eV, or 23% of the shifts' mean size"}, "clean_face's_top_atoms'_binding_energies_in_r²SCAN_eV": ["Ga bonded to 3 As, 0.8 Å deep: 1121.99"], "structure": {"about": "In Å, with z along the outward normal. The atoms with lines are numbered, and the rest of the species and the slab's nearest atoms follow.", "cell_ang": [[10.16, 0.0, 0.0], [-0.061, 14.347, 0.0], [0.0, 0.0, 22.0]], "atoms": ["P1 0.00 0.00 0.00", "Ga2 0.65 1.18 -2.09", "H 0.69 -1.14 0.45", "H 0.13 0.84 1.13", "H -1.34 -0.43 0.15", "As -0.33 -0.24 -3.83", "As 3.07 1.33 -1.65", "As -0.28 3.38 -1.47", "As -3.65 -1.42 -1.50", "As -0.32 -3.47 -1.68"]}, "run_times": ["the ground state of a slab in VASP, in PBEsol and then r²SCAN, with its answer to a field (64 atoms): 875 s on 16 vCPUs (AMD EPYC).", "the ground state of a slab in VASP, in PBEsol and then r²SCAN and then HSE06 (64 atoms): 1,523 s on 16 vCPUs (Intel Xeon).", "a core hole of a slab in VASP, in PBEsol and then r²SCAN, 2 runs (64 atoms): 584 to 604 s each on 16 vCPUs (AMD EPYC, Intel Xeon).", "a core hole of a slab in VASP, in PBEsol and then r²SCAN and then HSE06, 2 runs (64 atoms): 975 to 1,362 s each on 16 vCPUs (AMD EPYC, Intel Xeon)."]}